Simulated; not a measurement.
{"series": "recombinative desorption, as the site changes (reaction: H* + H* → H₂(g); crystal: Si; face: (001)-2×1; cover of the other sites: none; a guest atom: with one Sn atom just under the site)", "what_changes": "the site", "about": "These values are gathered from the members' own records, and the series may have further members that aren't given here. A pair of members is compared in the methods that have both. The methods disagree on it if two put it in opposite orders, each by more than any stated margin, and it's otherwise too close to tell if one is within that margin. Signs are counted likewise. A percentage is null where the mean size is within the margin. Agreement between methods doesn't show that they're right.", "quantities": [{"quantity": "the barrier from the lowest earlier minimum on the surface to the saddle, in eV", "methods_and_checks": ["Plane-wave PAW DFT on slabs in the DFT code, with no zero-point terms. A learned potential proposed the structures, r²SCAN+rVV10 converged them, and any other method is a single point on those. This sort of step missed our check against measurements. Against 6 measured barriers to the desorption of H₂ from Si, Ge and diamond, and of HCl and HBr from Ge, with zero-point terms added and the lowest of our mechanisms for each, r²SCAN+rVV10 was off by 0.33 eV on average (15% of their mean size), and too high in 4. On the same structures the error was 0.34 eV (15%) in HSE06-D3(BJ), 0.43 eV (19%) in rev-vdW-DF2, 0.49 eV (21%) in RPBE. Of 8 differences over 0.3 eV between those cases, r²SCAN+rVV10 had the right sign in 8, and was off by 0.63 eV (39%) on average. Most of the references rest on desorption peaks with an assumed prefactor, and are uncertain by about 15%. The largest misses, on diamond, are each for one mechanism. RPBE has no dispersion term, so can put a state that dispersion binds, as it does a large adsorbed molecule, far too high. The methods' agreement is therefore also counted without it."], "members": [{"member": "at neighbouring atoms of two dimers in one row (Si–H and Si–H)", "r²SCAN+rVV10": 2.03, "HSE06-D3(BJ)": 1.94, "rev-vdW-DF2": 1.6, "RPBE": 1.62}, {"member": "at the two atoms of one dimer (Si–H and Si–H)", "r²SCAN+rVV10": 2.49, "HSE06-D3(BJ)": 2.44, "rev-vdW-DF2": 2.32, "RPBE": 2.33}], "agreement": {"margin": 0.03, "all methods but RPBE": {"on_each_member's_sign": {"agree": 2, "disagree": 0}, "on_each_pair's_order": {"agree": 1, "disagree": 0}}, "all methods": {"on_each_member's_sign": {"agree": 2, "disagree": 0}, "on_each_pair's_order": {"agree": 1, "disagree": 0}}, "HSE06-D3(BJ) against r²SCAN+rVV10": {"on_each_member's_sign": {"agree": 2, "disagree": 0}, "on_each_pair's_order": {"agree": 1, "disagree": 0}, "mean_difference": -0.07, "mean_absolute_difference_as_percent_of_the_mean_size": 3.1, "mean_absolute_difference_in_changes_between_members_as_percent_of_their_mean_size": 8.7}, "rev-vdW-DF2 against r²SCAN+rVV10": {"on_each_member's_sign": {"agree": 2, "disagree": 0}, "on_each_pair's_order": {"agree": 1, "disagree": 0}, "mean_difference": -0.3, "mean_absolute_difference_as_percent_of_the_mean_size": 13.3, "mean_absolute_difference_in_changes_between_members_as_percent_of_their_mean_size": 56.5}, "RPBE against r²SCAN+rVV10": {"on_each_member's_sign": {"agree": 2, "disagree": 0}, "on_each_pair's_order": {"agree": 1, "disagree": 0}, "mean_difference": -0.285, "mean_absolute_difference_as_percent_of_the_mean_size": 12.6, "mean_absolute_difference_in_changes_between_members_as_percent_of_their_mean_size": 54.3}}}, {"quantity": "the largest rise on the whole way from the reactants to the products, any desorption included, in eV", "methods_and_checks": ["Plane-wave PAW DFT on slabs in the DFT code, with no zero-point terms. A learned potential proposed the structures, r²SCAN+rVV10 converged them, and any other method is a single point on those. This sort of step missed our check against measurements. Against 6 measured barriers to the desorption of H₂ from Si, Ge and diamond, and of HCl and HBr from Ge, with zero-point terms added and the lowest of our mechanisms for each, r²SCAN+rVV10 was off by 0.33 eV on average (15% of their mean size), and too high in 4. On the same structures the error was 0.34 eV (15%) in HSE06-D3(BJ), 0.43 eV (19%) in rev-vdW-DF2, 0.49 eV (21%) in RPBE. Of 8 differences over 0.3 eV between those cases, r²SCAN+rVV10 had the right sign in 8, and was off by 0.63 eV (39%) on average. Most of the references rest on desorption peaks with an assumed prefactor, and are uncertain by about 15%. The largest misses, on diamond, are each for one mechanism. RPBE has no dispersion term, so can put a state that dispersion binds, as it does a large adsorbed molecule, far too high. The methods' agreement is therefore also counted without it."], "members": [{"member": "at neighbouring atoms of two dimers in one row (Si–H and Si–H)", "r²SCAN+rVV10": 2.03, "HSE06-D3(BJ)": 1.94, "rev-vdW-DF2": 1.6, "RPBE": 1.62}, {"member": "at the two atoms of one dimer (Si–H and Si–H)", "r²SCAN+rVV10": 2.49, "HSE06-D3(BJ)": 2.44, "rev-vdW-DF2": 2.32, "RPBE": 2.33}], "agreement": {"margin": 0.03, "all methods but RPBE": {"on_each_member's_sign": {"agree": 2, "disagree": 0}, "on_each_pair's_order": {"agree": 1, "disagree": 0}}, "all methods": {"on_each_member's_sign": {"agree": 2, "disagree": 0}, "on_each_pair's_order": {"agree": 1, "disagree": 0}}, "HSE06-D3(BJ) against r²SCAN+rVV10": {"on_each_member's_sign": {"agree": 2, "disagree": 0}, "on_each_pair's_order": {"agree": 1, "disagree": 0}, "mean_difference": -0.07, "mean_absolute_difference_as_percent_of_the_mean_size": 3.1, "mean_absolute_difference_in_changes_between_members_as_percent_of_their_mean_size": 8.7}, "rev-vdW-DF2 against r²SCAN+rVV10": {"on_each_member's_sign": {"agree": 2, "disagree": 0}, "on_each_pair's_order": {"agree": 1, "disagree": 0}, "mean_difference": -0.3, "mean_absolute_difference_as_percent_of_the_mean_size": 13.3, "mean_absolute_difference_in_changes_between_members_as_percent_of_their_mean_size": 56.5}, "RPBE against r²SCAN+rVV10": {"on_each_member's_sign": {"agree": 2, "disagree": 0}, "on_each_pair's_order": {"agree": 1, "disagree": 0}, "mean_difference": -0.285, "mean_absolute_difference_as_percent_of_the_mean_size": 12.6, "mean_absolute_difference_in_changes_between_members_as_percent_of_their_mean_size": 54.3}}}, {"quantity": "the reaction energy, in eV", "methods_and_checks": ["Plane-wave PAW DFT on slabs in the DFT code, with no zero-point terms. A learned potential proposed the structures, r²SCAN+rVV10 converged them, and any other method is a single point on those. This sort of step missed our check against measurements. Against 6 measured barriers to the desorption of H₂ from Si, Ge and diamond, and of HCl and HBr from Ge, with zero-point terms added and the lowest of our mechanisms for each, r²SCAN+rVV10 was off by 0.33 eV on average (15% of their mean size), and too high in 4. On the same structures the error was 0.34 eV (15%) in HSE06-D3(BJ), 0.43 eV (19%) in rev-vdW-DF2, 0.49 eV (21%) in RPBE. Of 8 differences over 0.3 eV between those cases, r²SCAN+rVV10 had the right sign in 8, and was off by 0.63 eV (39%) on average. Most of the references rest on desorption peaks with an assumed prefactor, and are uncertain by about 15%. The largest misses, on diamond, are each for one mechanism. RPBE has no dispersion term, so can put a state that dispersion binds, as it does a large adsorbed molecule, far too high. The methods' agreement is therefore also counted without it."], "members": [{"member": "at neighbouring atoms of two dimers in one row (Si–H and Si–H)", "r²SCAN+rVV10": 1.84, "HSE06-D3(BJ)": 1.75, "rev-vdW-DF2": 1.38, "RPBE": 1.23}, {"member": "at the two atoms of one dimer (Si–H and Si–H)", "r²SCAN+rVV10": 2.07, "HSE06-D3(BJ)": 2.01, "rev-vdW-DF2": 1.78, "RPBE": 1.65}], "agreement": {"margin": 0.03, "all methods but RPBE": {"on_each_member's_sign": {"agree": 2, "disagree": 0}, "on_each_pair's_order": {"agree": 1, "disagree": 0}}, "all methods": {"on_each_member's_sign": {"agree": 2, "disagree": 0}, "on_each_pair's_order": {"agree": 1, "disagree": 0}}, "HSE06-D3(BJ) against r²SCAN+rVV10": {"on_each_member's_sign": {"agree": 2, "disagree": 0}, "on_each_pair's_order": {"agree": 1, "disagree": 0}, "mean_difference": -0.075, "mean_absolute_difference_as_percent_of_the_mean_size": 3.8, "mean_absolute_difference_in_changes_between_members_as_percent_of_their_mean_size": 13.0}, "rev-vdW-DF2 against r²SCAN+rVV10": {"on_each_member's_sign": {"agree": 2, "disagree": 0}, "on_each_pair's_order": {"agree": 1, "disagree": 0}, "mean_difference": -0.375, "mean_absolute_difference_as_percent_of_the_mean_size": 19.2, "mean_absolute_difference_in_changes_between_members_as_percent_of_their_mean_size": 73.9}, "RPBE against r²SCAN+rVV10": {"on_each_member's_sign": {"agree": 2, "disagree": 0}, "on_each_pair's_order": {"agree": 1, "disagree": 0}, "mean_difference": -0.515, "mean_absolute_difference_as_percent_of_the_mean_size": 26.3, "mean_absolute_difference_in_changes_between_members_as_percent_of_their_mean_size": 82.6}}}]}